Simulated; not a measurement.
{"material": "amorphous Cu₇₄Ti₂₆", "nominal_atomic_percent": {"Cu": 74.0, "Ti": 26.0}, "how_its_cells_were_made": "The learned potential PET-MAD-S 1.6 cooled 6 melts of about 100 atoms (starting temperature 1400 to 1600 K) at 11 to 35 K/ps, with its pressure corrected to DFT's, to 45% of their starting temperature, and then to 300 K in a few ps. VASP, in r²SCAN at one k-point, without spin, then relaxed each glass's atoms and volume at 0 K. So fast a quench leaves more disorder than a real glass has, and the composition may really crystallise or unmix.", "cell": "Number 6 of 6. One cell's values scatter about the glass's.", "atoms_in_the_cell": {"Cu": 74, "Ti": 26}, "structure": {"method": "A learned potential's quench, relaxed in r²SCAN by VASP.", "cubic_cell_side_angstrom": 10.918, "positions_angstrom": {"Cu": [[3.82, 6.69, 4.62], [0.97, 9.39, 4.76], [4.31, 0.03, 7.14], [0.06, 10.64, 6.85], [1.99, 8.35, 9.39], [9.42, 9.73, 4.03], [10.3, 1.72, 0.15], [0.67, 3.97, 8.7], [5.07, 2.75, 6.99], [5.18, 8.52, 1.07], [2.29, 0.47, 5.57], [2.55, 8.07, 2.86], [8.44, 5.8, 5.67], [4.87, 10.31, 2.73], [8.8, 6.88, 3.41], [4.14, 4.12, 0.05], [5.96, 2.61, 0.57], [0.12, 8.38, 7.77], [4.86, 3.98, 4.81], [2.96, 2.84, 6.0], [3.56, 7.68, 7.23], [0.16, 0.66, 4.17], [7.99, 6.69, 10.23], [8.41, 3.11, 1.24], [5.28, 10.78, 0.01], [6.27, 9.16, 7.37], [3.81, 6.15, 9.16], [1.63, 6.25, 8.2], [6.09, 6.91, 8.44], [6.82, 0.71, 1.7], [5.46, 4.41, 8.82], [5.58, 6.32, 10.8], [2.22, 3.63, 1.59], [2.01, 5.28, 10.52], [6.33, 5.06, 6.63], [10.49, 1.68, 8.57], [2.25, 9.67, 7.37], [3.08, 3.73, 8.53], [9.03, 10.37, 8.66], [9.29, 3.55, 9.63], [8.45, 4.41, 3.38], [6.0, 9.91, 5.02], [9.56, 2.57, 4.44], [10.42, 6.08, 7.07], [7.63, 0.7, 4.31], [4.39, 3.51, 2.61], [9.85, 8.39, 9.93], [6.41, 0.1, 8.77], [0.12, 4.1, 0.23], [2.51, 10.73, 3.23], [10.31, 6.0, 9.57], [6.54, 0.8, 6.55], [0.16, 7.52, 3.26], [1.3, 4.52, 6.41], [7.22, 4.37, 10.38], [6.42, 4.71, 1.69], [7.3, 2.77, 8.14], [9.95, 7.9, 5.52], [1.11, 5.57, 2.22], [10.71, 3.26, 2.41], [5.61, 7.33, 6.03], [1.2, 1.19, 1.63], [6.64, 2.69, 3.08], [7.03, 7.06, 1.69], [5.39, 8.04, 3.47], [9.16, 10.42, 0.38], [2.5, 4.79, 4.15], [8.07, 5.26, 8.26], [0.49, 2.21, 6.04], [8.39, 9.85, 6.27], [7.54, 8.08, 4.97], [3.25, 7.28, 0.31], [9.24, 8.15, 1.33], [3.13, 10.83, 9.54]], "Ti": [[4.54, 8.79, 9.35], [3.84, 1.44, 1.44], [8.48, 7.72, 7.77], [4.11, 5.99, 2.19], [10.69, 5.01, 4.4], [9.58, 3.76, 6.96], [7.84, 1.42, 10.26], [0.79, 7.49, 0.61], [7.26, 3.11, 5.48], [2.03, 2.34, 3.75], [1.92, 2.26, 10.37], [9.31, 5.58, 1.26], [9.28, 1.01, 2.42], [4.72, 1.28, 4.57], [0.27, 9.83, 2.06], [3.82, 5.24, 6.69], [7.25, 9.07, 10.38], [7.37, 9.43, 2.61], [3.61, 9.22, 5.08], [6.42, 5.78, 4.02], [1.5, 7.06, 5.63], [9.01, 1.26, 6.54], [2.02, 1.4, 7.88], [0.51, 10.48, 9.91], [2.79, 9.75, 0.84], [4.65, 1.89, 9.37]]}}, "density": {"method": "The volume that VASP's r²SCAN gave after the learned potential's quench.", "known_error": "Against 31 measured amorphous metals it was 3% high on average, and its root-mean-square error in a change was 9%.", "g_per_cm3": 7.59}, "resistivity": {"method": "Calculated by the Kubo–Greenwood formula, in r²SCAN without spin, by our plane-wave PAW DFT code, at 500 eV on a shifted 3×3×3 mesh. The formula's delta function is broadened to a half-width of 0.1 eV at 1/e of its height. The conductivity is averaged over the axes. The structure is VASP's relaxed one, with no thermal motion, so the temperature enters only by the Fermi function. Spin–orbit coupling, localisation beyond the cell, and a real sample's impurities, voids and surfaces are left out.", "known_error": "It narrowly missed our bar on 93 measured amorphous metals with under 40% of Mn, Fe and Co. It was about 10% low on average, and the root-mean-square error of the logarithm was 26% (32% among films), against 53% for one constant. By a split made afterwards, the 71 that are based on transition metals give 21% against 28%, with 83% of clearly different pairs in the right order, where our bar is 85%. All ten that measure over 300 µΩ cm came out at 0.4 to 0.7 of that. Only one of the 93 held nitrogen, and none was a boride or phosphide of an early transition metal.", "at_300_k_microohm_cm": 194.0, "at_other_broadenings_microohm_cm": {"0.05 eV": 196.0, "0.2 eV": 177.0, "0.4 eV": 165.0}, "notes_on_the_results": {"cautions": ["Among the checked alloys that were calculated at 100 to 200 µΩ cm, one constant did as well as this method (22%), so a small difference from another such alloy may not be real."]}}, "density_of_states": {"method": "Our sums over the same levels, in r²SCAN without spin, by our plane-wave PAW DFT code, each broadened by exp(−x²/s²) with s = 0.15 eV, and counting both spins.", "known_error": "It wasn't checked against measurements. A measured Sommerfeld coefficient is larger than the bare one, by the electrons' coupling to vibrations and spins.", "at_the_fermi_level_per_ev_and_atom": 0.66}, "run_times": ["r²SCAN ground state and Kubo–Greenwood sums in our DFT code (100 atoms): 267 s on 16 vCPUs (AMD EPYC)."]}